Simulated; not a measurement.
{"formula": "Zr4C2AsS", "space_group": "P-6m2", "property": "optical response and colour of a metal", "method": {"name": "r²SCAN", "program": "dft", "known_error": "In our tests on 21 metals, its reflectance near 633 nm missed the measured one by 4 percentage points in the median, but by 19 to 28 in copper, TiN and AuAl₂, and in an earlier test by 38 in VN."}, "notes": ["The spectrum is that of independent particles, without local fields or spin–orbit coupling. The free electrons' damping isn't calculated, but taken as 0.1 eV. The transitions between bands are smeared by 0.1 eV, and their lifetimes, which would smooth peaks and dips, are left out.", "A reflectance is a flat surface's at normal incidence, and the colour is that of its mirror reflection in daylight. They and ε are means over polarisations. The film is free-standing and has that mean ε, and the sunlight is AM1.5G. The sphere is far smaller than the wavelength, and a value for a range is a mean over photon energy. The dip is the lowest clear local minimum from 390 to 750 nm, and its place is only rough.", "The lowest plasmon is taken as the first energy at which ε₁ rises through zero with an ε₂ under 2, or under 5 if that zero is sharp. The strongest peak of energy loss can lie far higher. Over 8 eV ε₁ often grazes zero, so the plasmon can be many eV wide, and another zero could have counted. Its energy hasn't been tested against measurement."], "structure": {"cell": {"a": 3.455, "c": 12.382}, "sites": [["Zr", "2g", 0, 0, 0.3533], ["Zr", "2h", "1/3", "2/3", 0.1531], ["C", "2i", "2/3", "1/3", 0.2549], ["As", "1a", 0, 0, 0], ["S", "1d", "1/3", "2/3", 0.5]], "relaxed_in": "r²SCAN", "starting_structure": "a calculated one from the Open Quantum Materials Database"}, "values": {"unscreened_plasma_energy_of_free_electrons_eV": 3.67, "least_unscreened_plasma_energy_over_polarisations_eV": 2.05, "polarisation_of_plasmon_and_onset": "across c", "lowest_plasmon_eV": 19.68, "interband_onset_eV": null, "reflectance_percent": {"450 nm": 42, "550 nm": 38, "633 nm": 46, "650 nm": 48}, "permittivity_at_633_nm": {"ε1": 2.2, "ε2": 13}, "dip_in_reflectance": {"wavelength_nm": 530, "reflectance_percent": 37}, "interband_ε2": {"0.5 eV": 24, "0.75 eV": 20, "1 eV": 24, "1.25 eV": 24, "1.5 eV": 20, "2 eV": 12, "3 eV": 13, "5 eV": 9.5}, "colour_CIELAB": {"L*": 69, "a*": 7, "b*": -2, "C*": 8}, "sunlight_absorbed_by_an_opaque_piece_percent": 50, "daylight_through_a_10_nm_film_percent": 37, "width_of_hyperbolic_range_eV": 0.0, "absorption_of_a_small_sphere_in_water_um2_per_um3": {"400 to 700 nm": 17, "700 to 1350 nm": 5.8}, "mean_interband_ε2_from_800_to_2500_nm": 22}, "ground_state": {"method": "r²SCAN", "program": "dft", "energy_above_hull_meV_per_atom": 24, "magnetic_order": "none"}, "notes_on_the_results": {"notes": ["The free electrons' plasma energy is 3.67 eV (4.3 across c and 2.0 along c). The plasmon is given for light polarised across c, where the crystal conducts best. That polarisation's ε₁ first rises through zero at 1.00 eV, but with an ε₂ of 27 that is too damped to count as a plasmon. The lowest zero that is sharp, or has little loss, is the plasmon at 19.68 eV.", "Up to 8 eV, the mean ε₂ of the transitions between bands has local peaks of 25 at 1.1 eV and 14 at 2.8 eV. For light polarised across c, the ε₂ of the transitions between bands is already over 1 at 0.3 eV, the lowest energy that is looked at, so no onset is given. A clear window, in which it stays under 1 just above the plasmon, is looked for only where the plasmon lies under 5 eV.", "At 633 nm, by axis, ε is −1.7 + 10i across c and 10 + 18i along c.", "Between 0.5 and 5 eV, a small sphere of it in water absorbs with its most prominent peak at 2.16 eV, where its cross-section for each volume is 17 μm² per μm³ and ε is 0.68 + 8.5i for the polarisation that absorbs most. By 5 eV that cross-section has risen further, to 43. The sphere's plasmon needs ε₁ near −3.5 and a small ε₂.", "From 1.12 eV to 2.10 eV, ε₁ is negative for one polarisation and positive for another, and that is the widest of several such stretches. But to count as hyperbolic it has to be larger in size than ε₂ in both, and no such range is 0.05 eV wide. Within that stretch it comes nearest at 1.72 eV, where ε is −6.3 + 15i across c and 12 + 17i along c."]}, "run_times": {"this_property": ["r²SCAN single point with independent-particle optics (8 atoms, 676 k-points, 98 bands, k·p interpolation between the k-points): 68 s on 4 vCPUs (AMD EPYC)."]}}